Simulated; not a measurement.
{"formula": "Ge", "space_group": "Fd-3m", "property": "point defect", "of": {"defect": "interstitial Zn"}, "method": {"name": "DD-RSH-CAM supercell at one k-point, with the atoms relaxed from where r²SCAN left them after a search in PBEsol, and corrected for its size, with r²SCAN's changes of energy in a larger supercell of 128 atoms", "program": "VASP 6.6.1, with our DFT code for the band gap and the permittivities, our DFT code for the step to the valence-band top, and pydefect 0.10.1 for the correction", "known_error": "This sort of defect wasn't checked systematically, but donors' levels deeper than 0.1 eV were 0.4 eV from measured ones on average, and anion vacancies' 0.2 eV; those tests had no larger supercell and no relaxation in the hybrid. This method failed a later check on impurities in Ge, which was that check's only host with a gap under 1 eV. It missed 3 of 7 measured levels, and we allowed at most a fifth. With each missed one put at a band edge, it was off by 30% of the gap on average, and a guess of mid-gap by 38%. That leaves out 23 more, which it hadn't settled or hadn't been run for. Any check of this hybrid's levels against measurement, here or in the notes, used r²SCAN's step from the supercell's highest filled level to the valence-band top. None was repeated with the hybrid's own step, which is used here. That step is calculated in our DFT code, and is taken to be the same in VASP."}, "notes": ["Charges from +2 to −2 were calculated, in a supercell of 54 atoms whose images lie 12.0 Å apart. There, at one mean-value k-point, away from Γ, VASP relaxed nine defect structures with PBEsol, and then, with r²SCAN, the best at each charge that the defect held. A relaxation stops, often at its first step in the second functional, once it is predicted to gain under 4 meV more in the first or 8 meV in the second, and that gain is counted. One that runs out of steps may have up to 50 meV left. The size correction (after Kumagai and Oba) uses a static permittivity of 17.5. Across a direct gap of only 0.37 eV that permittivity may be too large, and so the correction too small.", "Each charge's spin was chosen at a k-point that splits degenerate levels, and in PBEsol unless another came close there, so a higher one may be the true one. Only its likeliest places were calculated, so a lower one may have been missed. Only the nearest neighbours are listed, so longer bonds may be left out."], "caution": "Some of these results are doubtful; see the notes after them.", "structure": {"origin_choice": 2, "cell": {"a": 5.673}, "sites": [["Ge", "8a", 0.125, 0.125, 0.125]], "relaxed_in": "r²SCAN", "starting_structure": "a measured one from the Crystallography Open Database"}, "values": {"host_band_gap_eV": 0.69, "stable_charges": [1, 0], "further_charges_may_be_stable": true, "transition_levels": [{"charges": "+1/0", "above_valence_band_eV": null, "below_conduction_band_eV": null}]}, "ground_state": {"method": "r²SCAN", "program": "our DFT code", "energy_above_hull_meV_per_atom": 0, "magnetic_order": "none"}, "notes_on_the_results": {"notes": ["VASP then relaxed the perfect cell and four of the defect's structures in DD-RSH-CAM, on the same lattice. The perfect cell's atoms hardly moved. The valence-band top is the perfect cell's highest level, moved by DD-RSH-CAM's own step from its k-point to the true top, and the gap of 0.7 eV is DD-RSH-CAM's by our DFT code. The step from the perfect cell's highest filled level to the valence-band top is 0.26 eV, by two DD-RSH-CAM runs in our DFT code on r²SCAN's structures: the perfect supercell at its one k-point, and the crystal's own cell on a k-mesh. Having only one k-point shifts that level, usually downwards through the exact exchange, and counting the step from it cancels that error. DD-RSH-CAM's share of exact exchange falls from 100% at short range to 6% at long range, which is the inverse of the crystal's electronic permittivity, and is half way between at 0.4 Å.", "A carrier is widely spread in the hybrid. In so small a cell its exchange with itself and the size correction then make its level too deep, so that isn't settled.", "A charge of +2 isn't counted, since its last carriers are probably the band's own, which only so small a cell holds near the defect.", "With r²SCAN, VASP also relaxed the states that are stable or nearly so in a larger supercell, of 128 atoms whose images lie 16.0 Å apart, and corrected them likewise. That changed their energies by 0.00 eV at +2, 0.00 eV at +1 and −0.03 eV at 0. DD-RSH-CAM wasn't run in that cell, and its energies at those charges are given the same changes.", "As the Fermi level rises through the gap, the defect's charge seems to go from +2 to +1, then 0. (+2/+1) isn't settled, and came out 0.10 eV above the valence-band top and 0.59 eV below the conduction-band bottom. (+1/0) isn't settled, and came out 0.46 eV above the valence-band top and 0.23 eV below the conduction-band bottom. No negative state was found to be stable in the gap.", "At a charge of +2, it has 10 Ge at 2.54 to 2.99 Å. At a charge of +1, with one unpaired electron, it has 10 Ge at 2.54 to 2.93 Å. At a charge of 0, it has 10 Ge at 2.54 to 2.91 Å.", "The defect's own relaxation in DD-RSH-CAM gained 0.04 eV at +2, 0.01 eV at +1, 0.01 eV at 0 and 0.00 eV at −1. At a charge of +2 a carrier has a wide orbital, which in so small a cell gains up to 0.10 eV too much by exchange with itself, so it may be bound that much less.", "The following capture's numbers are only for information, and aren't settled, since its level isn't. At a charge of 0 the defect can capture a hole from the valence-band top, which frees 0.46 eV. The atoms then move, by 1.3 amu^½ Å in mass-weighted distance, and give 0.05 eV to phonons, so the emission peaks at 0.41 eV. They relax too little within the cell for the phonons' energy to be told from noise, but by a classical estimate the band is 0.12 eV wide at half its height at 300 K. As it came, that energy is 27 meV, for a Huang–Rhys factor of 1.8, which is only for information. The two states' parabolas cross 0.88 eV up, which is the classical barrier to capture without light. Any error in DD-RSH-CAM's gap passes into these energies.", "That near the valence-band top, and at so high a charge, (+2/+1) may not lie in the gap at all, given the error of the correction for the cell's size.", "The remaining notes are on the crystal's structure and ground state.", "In r²SCAN, a gap as narrow as this crystal's is often half the real one, or less."]}, "run_times": {"this_property": ["Our DFT code, r²SCAN DFPT permittivity and Born charges with their ground state (2 atoms, 9×9×9 k-mesh, further k-points of its own for the field's response): 17 s on 4 vCPUs (Intel Xeon).", "Our DFT code, RPA@r²SCAN dielectric matrix at one q-point with its ground state (2 atoms, 2×2×2 k-mesh, 410 empty bands, 150 eV screening cutoff): 4 s on 4 vCPUs (Intel Xeon).", "Our DFT code, DD-RSH-CAM single point (2 atoms, 7×7×7 k-mesh): 5 s on 16 vCPUs (AMD EPYC).", "Our DFT code, DD-RSH-CAM's screened stand-in single point with band energies (2 atoms, 7×7×7 k-mesh, bands at 3 k-points): 13 s on 16 vCPUs (AMD EPYC).", "Our DFT code, r²SCAN single point (2 atoms, 6×6×6 k-mesh): 4 s on 4 vCPUs (Intel Xeon).", "Our DFT code, HSE06 single point with band energies (2 atoms, 7×7×7 k-mesh, bands at 3 k-points): 10 s on 16 vCPUs (AMD EPYC).", "Our DFT code, r²SCAN single point with band energies (2 atoms, 7×7×7 k-mesh, bands at 4 k-points): 5 s on 4 vCPUs (Intel Xeon).", "Our DFT code, r²SCAN DFPT Γ-point phonons, permittivity and Born charges with their ground state (2 atoms, 9×9×9 k-mesh, further k-points of its own for the field's response): 20 s on 4 vCPUs (Intel Xeon).", "pydefect, finite-size charge corrections, 17 runs: 2 to 3 s each on 4 vCPUs, summing to 39 s.", "Our DFT code, DD-RSH-CAM single point of the perfect supercell for the step to the valence-band top (54 atoms, 1 k-point): 27 s on 16 vCPUs (Intel Xeon).", "Our DFT code, DD-RSH-CAM single point with band edges for the step to the valence-band top (2 atoms, 576 k-points): 32 s on 16 vCPUs (Intel Xeon).", "Its runs, timed or not, include those on the perfect crystal, and the semilocal search for the defect's structures."]}}